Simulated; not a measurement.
{"formula": "Pt3Ag2", "space_group": "I4/mmm", "property": "plasma frequency and Fermi velocity", "method": {"name": "r²SCAN", "program": "The DFT code and BoltzTraP2 26.3.1", "known_error": "In our tests on 28 metals, its plasma frequencies missed the measured ones by 13% in the median and were mostly too high, most of all in the magnets Fe and FeSn, at 1.7 and 2.6 times the measured."}, "notes": ["BoltzTraP2 interpolated the bands from 338 irreducible k-points. The sums over the Fermi surface are at 300 K, without spin–orbit coupling. The plasma frequency is Drude's, unscreened. All electrons are taken to have one mean free path λ, which isn't calculated. Correlations that make electrons heavier are left out.", "These are the figures of the magnetic order that is given, and can change much with that order."], "caution": "The crystal's structure or ground state is in some doubt; see the notes after the results.", "values": {"plasma_frequency_eV": 5.49, "rms_fermi_velocity_1e5_m_per_s": 4.25, "resistivity_times_mean_free_path_1e-16_ohm_m2": 8.39, "lowest_plasma_frequency_eV": 3.26, "highest_plasma_frequency_eV": 6.32, "resistivity_times_mean_free_path_along_best_axis_1e-16_ohm_m2": 6.66, "resistivity_times_mean_free_path_along_worst_axis_1e-16_ohm_m2": 17.4}, "structure": {"cell": {"a": 2.783, "c": 20.616}, "sites": [["Pt", "2a", 0, 0, 0], ["Pt", "4e", 0, 0, 0.404], ["Ag", "4e", 0, 0, 0.1975]], "relaxed_in": "r²SCAN", "starting_structure": "a calculated one from the Alexandria database"}, "ground_state": {"method": "r²SCAN", "program": "dft", "energy_above_hull_meV_per_atom": 56, "magnetic_order": "antiferromagnetic", "kind_of_order_is_decided_in_this_method": false}, "notes_on_the_results": {"notes": ["The plasma frequency is 6.32 eV in the ab plane and 3.26 along c, with a root mean square of 5.49. On their own k-mesh, these sums have 1.02 states per eV and atom at the Fermi level.", "The resistivity times λ is 6.66 × 10⁻¹⁶ Ω m² in the ab plane and 17.4 along c, with a harmonic mean of 8.39.", "The remaining notes are on the crystal's structure and ground state.", "Another structure of this formula, one from Alexandria in space group R-3m, lies 34 meV per atom below the crystal.", "The magnetic order is undecided, since the lowest states are too close to rank with confidence. DFT often gives a metal weak moments that the real one lacks, so this one's may not be real.", "The moments vanish in a run with spin–orbit coupling, so the magnetic order that is given may exist only without it."]}, "run_times": {"this_property": ["r²SCAN single point with band energies, 5 runs (10 atoms, 800 k-points, spin-polarised): from 33 s (bands at 155 k-points) to 60 s (bands at 320 k-points) on 16 vCPUs (Intel Xeon), summing to 3.7 min.", "BoltzTraP2, band interpolation and Boltzmann transport, 3 runs (10 atoms, 34 bands): from 22 s (77 irreducible k-points) to 29 s (338 irreducible k-points) on 4 vCPUs (AMD EPYC), summing to 75 s.", "Together these used 64 vCPU-minutes."]}}